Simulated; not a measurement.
{"material": "amorphous SiO₂/largely crystalline HfO₂ with an oxide layer of Ac, at 10.9×10¹⁴ cations/cm²", "family": "thinner and thicker dipole layers between amorphous silica and largely crystalline hafnia", "design": {"dopant": "Ac", "codopant": null, "share": 50, "cations": 12}, "added_cations_1e14_per_cm2": {"Ac": 10.88}, "method": "Learned potentials made this structure. NEP89 quenched the two films, and PET-MAD relaxed them, and then, with every mass set to 25 u, melted the middle of the stack at 5000 K, held it at 3200 K for 4.5 ps, cooled it to 1400 K in 9 ps and then to 100 K, and relaxed it. r²SCAN at 500 eV (PAW, Γ point, dipole correction) then relaxed it for up to 12 steps, towards 0.12 eV/Å. Atoms tagged 0 stayed where the potentials put them, and those tagged 2 moved as one body. The undoped stacks' and crystalline oxides' values were calculated beforehand in the DFT code, with the same PAW files. A threshold shift is the vacuum step of a blank, which is the same stack with a layer of HfO₂, less this stack's. The blank's layer has as many cations as this one. What HSE06 adds to the blank is taken from a blank with eight. No cell was tested for whether bonds still join the silica to the hafnia.", "check_against_measurements": "At this dose the method failed its check. With La, Al and Y, mean shifts from the blank were 0.37 V off, where predicting no shift gives 0.29, though the three came out in the measured order. From the stack with no layer, which wasn't the check's zero, they were 0.20 V off. The measured values were interpolated or scaled from other doses, and the other elements and quantities are unchecked at this one. No measured shift was compared for Ac.", "limits": "There is no silicon channel, gate metal or fixed charge, and the layer was put at the interface by hand. The potentials have no explicit long-range electrostatics. PET-MAD's energies favour large dipoles more than r²SCAN's do, so it probably exaggerates differences between layers. The slab's free faces can set its gap. The melt's height is fixed by an assumed volume for each oxide, which the added thickness mostly repeats.", "note": "This is one small glass. Its step scatters from glass to glass by 0.6 to 1.2 V, depending on the layer, so only the mean of many is a prediction. A state's shares are as the DFT code divides it among the atoms, and another division would give other shares.", "zero_of_the_shifts": "The blank only adds HfO₂ to HfO₂, which should shift nothing, yet its vacuum step lies 0.41 ± 0.05 V from that of the stack with no layer, for an unknown cause. So the zero of these shifts is unsure by about that much, and those from the blank were mostly more negative than the measured ones.", "threshold_shift_of_all_cells_V": {"mean": -0.761, "standard_error": 0.081, "cells": 127, "mean_from_the_stack_with_no_layer": -0.349}, "r2SCAN": {"vacuum_step_hafnia_less_silica_eV": -0.306, "slab_gap_eV": 3.576, "highest_filled_state_shares": {"O": 0.93, "Si": 0.03, "Hf": 0.0, "Ac": 0.03}, "lowest_empty_state_shares": {"O": 0.48, "Si": 0.02, "Hf": 0.48, "Ac": 0.02}, "threshold_shift_V": -1.677, "largest_force_left_eV_per_angstrom": 0.954, "dopants": {"Ac": {"effective_coordination_number": 5.73, "oxygen_bond_angstrom": 2.531, "share_of_its_oxygens_on_Si": 0.52, "share_of_its_oxygens_on_Hf": 0.5}}, "Si_O_Si_bridges": 39, "oxygens_on_one_Si": 19, "O_O_bonds": 0}, "structure_from_the_learned_potentials": {"cell_angstrom": [10.5, 10.5, 32.0], "elements": "O Si O O O O O O O O O O O Si Si Si O O Si Si O O O O Si Si O Si Si O Si O Si O O O O Si O Si Si O O O Si O O O O O Si O O O O O O O Si O Si O Si O O Si Si Si Si O O O Hf O O Hf Hf O O O O O O O O O O O O Hf O O O Hf O Hf O O O O O O Hf O Hf O O Hf Hf Hf O O Hf O O O Hf Hf O O O O Hf O Hf Hf O Hf O Hf O Hf O O Hf Hf O O O Hf O O O Hf Ac Ac O Ac O O O O Ac O O Ac O Ac O O O Ac O Ac O Ac Ac O Ac Ac O O O O", "tags": "011001110001000011001101111100011001001110000010100101100001111000110011111211222221112122211112112122211122112122221122112121221122211222111212111111111111111111111111111111", "positions_angstrom": [[9.02, 7.674, 6.319], [6.828, 7.972, 13.896], [3.563, 7.817, 13.746], [6.569, 7.898, 8.929], [5.704, 0.952, 7.971], [1.027, 6.44, 10.777], [3.083, 1.601, 17.551], [2.26, 1.805, 9.893], [7.184, 9.766, 6.381], [5.627, 4.313, 5.753], [6.888, 3.154, 7.638], [0.204, 4.145, 17.644], [9.786, 10.264, 6.279], [10.114, 6.482, 6.657], [3.222, 9.884, 6.599], [6.782, 3.162, 6.01], [6.198, 9.199, 14.72], [9.489, 6.259, 12.26], [4.653, 4.762, 7.019], [9.652, 3.538, 6.294], [5.867, 5.835, 10.658], [0.306, 8.653, 12.289], [3.261, 10.345, 8.151], [5.665, 2.381, 10.048], [4.256, 7.061, 12.547], [2.513, 6.403, 10.083], [1.694, 9.77, 10.295], [9.36, 7.96, 12.152], [9.175, 4.836, 8.916], [6.327, 1.685, 5.519], [5.993, 0.391, 6.447], [7.116, 10.41, 10.235], [1.237, 9.983, 11.887], [0.166, 2.249, 6.152], [3.303, 5.57, 6.594], [5.85, 7.569, 12.578], [5.41, 5.811, 7.985], [2.508, 6.942, 7.011], [3.493, 7.233, 11.125], [6.524, 1.285, 11.051], [7.66, 8.959, 9.623], [2.224, 7.022, 8.604], [3.272, 8.268, 6.519], [9.987, 6.098, 8.249], [8.67, 9.215, 6.81], [1.891, 0.118, 5.978], [8.551, 8.217, 10.76], [4.352, 3.371, 7.855], [5.588, 3.837, 17.469], [10.084, 5.055, 5.847], [0.534, 0.724, 6.681], [9.768, 4.417, 10.362], [1.067, 7.062, 6.3], [0.148, 0.685, 11.95], [4.319, 5.382, 13.035], [8.748, 9.251, 8.431], [8.274, 3.358, 5.438], [9.363, 3.619, 7.877], [5.638, 2.512, 8.444], [0.586, 8.053, 16.697], [6.318, 3.231, 16.1], [5.478, 1.012, 12.207], [0.172, 5.311, 11.509], [4.597, 10.316, 5.879], [0.81, 0.624, 8.311], [6.348, 6.304, 9.185], [1.094, 9.648, 16.536], [4.09, 4.355, 14.407], [2.168, 0.381, 9.201], [7.698, 5.417, 9.18], [8.319, 8.452, 13.305], [3.011, 4.904, 9.997], [6.258, 8.64, 18.748], [10.116, 9.315, 19.475], [6.813, 8.317, 22.848], [2.035, 0.813, 26.13], [5.434, 9.686, 22.189], [8.783, 2.233, 20.686], [3.784, 7.212, 26.561], [3.784, 10.019, 26.502], [7.282, 10.021, 26.51], [7.285, 1.962, 26.56], [3.784, 4.769, 26.507], [7.424, 3.158, 22.982], [6.066, 1.66, 15.788], [1.645, 3.332, 20.42], [9.024, 4.816, 24.554], [9.956, 6.581, 19.58], [9.033, 7.537, 24.746], [9.033, 0.815, 26.132], [5.532, 10.064, 24.548], [7.869, 3.644, 16.041], [2.533, 10.406, 12.698], [5.972, 4.484, 19.397], [0.491, 8.416, 22.922], [2.034, 6.064, 26.134], [6.982, 0.775, 22.038], [3.698, 8.794, 22.964], [9.023, 10.064, 24.548], [0.058, 2.866, 22.873], [7.282, 4.772, 26.515], [5.533, 4.816, 24.553], [5.535, 0.814, 26.133], [2.518, 0.594, 20.163], [5.647, 2.552, 22.223], [1.364, 5.693, 21.95], [3.784, 1.96, 26.56], [0.285, 3.4, 25.034], [0.771, 7.847, 18.846], [2.155, 7.485, 22.44], [2.032, 4.811, 24.552], [8.365, 1.121, 18.258], [3.786, 8.649, 25.031], [2.035, 2.285, 24.742], [5.534, 7.537, 24.748], [2.031, 10.06, 24.547], [3.598, 0.11, 18.639], [8.96, 1.596, 22.628], [0.282, 10.019, 26.5], [0.285, 7.212, 26.56], [3.808, 4.924, 19.679], [2.09, 7.997, 20.481], [0.285, 8.649, 25.03], [4.801, 8.804, 20.508], [7.284, 3.405, 25.037], [6.046, 6.174, 22.705], [7.286, 7.213, 26.562], [3.785, 3.4, 25.034], [7.827, 6.118, 21.996], [7.187, 1.044, 19.804], [0.286, 1.96, 26.559], [9.033, 6.066, 26.137], [5.536, 2.287, 24.748], [7.893, 4.58, 19.182], [3.834, 7.084, 19.686], [5.535, 6.065, 26.138], [9.034, 2.288, 24.746], [0.283, 4.77, 26.505], [3.994, 6.43, 21.838], [2.86, 4.475, 21.453], [3.724, 3.292, 22.843], [2.034, 7.534, 24.744], [5.707, 0.18, 18.55], [7.284, 8.654, 25.034], [9.045, 8.411, 21.494], [0.148, 1.074, 19.151], [2.419, 6.604, 18.256], [2.011, 0.983, 22.42], [3.269, 5.057, 15.58], [1.81, 9.7, 18.04], [5.7, 4.572, 21.532], [5.658, 4.08, 14.787], [3.19, 3.183, 11.461], [10.18, 0.285, 21.822], [3.5, 2.953, 13.908], [9.587, 4.616, 21.126], [7.806, 2.213, 11.41], [2.477, 3.892, 17.784], [0.938, 4.125, 12.209], [2.338, 9.726, 15.52], [7.565, 8.485, 17.342], [6.978, 5.04, 12.583], [4.446, 0.909, 22.24], [7.963, 0.031, 16.207], [5.83, 6.609, 19.226], [3.218, 7.47, 16.034], [9.87, 1.821, 10.279], [7.338, 9.534, 20.212], [4.225, 0.412, 14.215], [8.909, 5.422, 17.2], [5.798, 2.5, 20.164], [4.292, 8.509, 18.027], [7.099, 6.512, 14.515], [10.412, 0.214, 16.5]]}, "structure_after_r2SCAN": {"cell_angstrom": [10.5, 10.5, 32.0], "elements": "O Si O O O O O O O O O O O Si Si Si O O Si Si O O O O Si Si O Si Si O Si O Si O O O O Si O Si Si O O O Si O O O O O Si O O O O O O O Si O Si O Si O O Si Si Si Si O O O Hf O O Hf Hf O O O O O O O O O O O O Hf O O O Hf O Hf O O O O O O Hf O Hf O O Hf Hf Hf O O Hf O O O Hf Hf O O O O Hf O Hf Hf O Hf O Hf O Hf O O Hf Hf O O O Hf O O O Hf Ac Ac O Ac O O O O Ac O O Ac O Ac O O O Ac O Ac O Ac Ac O Ac Ac O O O O", "tags": "011001110001000011001101111100011001001110000010100101100001111000110011111211222221112122211112112122211122112122221122112121221122211222111212111111111111111111111111111111", "positions_angstrom": [[9.02, 7.674, 6.319], [6.94, 7.927, 13.673], [3.931, 7.238, 13.291], [6.569, 7.898, 8.929], [5.704, 0.952, 7.971], [1.224, 6.392, 10.853], [4.131, 1.105, 16.769], [2.337, 1.803, 9.86], [7.184, 9.766, 6.381], [5.627, 4.313, 5.753], [6.888, 3.154, 7.638], [1.12, 3.397, 17.64], [9.786, 10.264, 6.279], [10.114, 6.482, 6.657], [3.222, 9.884, 6.599], [6.782, 3.162, 6.01], [6.215, 9.039, 14.586], [9.673, 6.272, 12.303], [4.653, 4.762, 7.019], [9.652, 3.538, 6.294], [5.848, 5.806, 10.668], [0.507, 8.58, 12.34], [3.261, 10.345, 8.151], [5.773, 2.386, 10.028], [4.766, 6.749, 12.014], [2.636, 6.307, 10.011], [1.65, 9.84, 10.325], [9.529, 7.966, 12.158], [9.175, 4.836, 8.916], [6.327, 1.685, 5.519], [5.993, 0.391, 6.447], [7.138, 10.357, 10.256], [1.347, 9.984, 11.977], [0.166, 2.249, 6.152], [3.303, 5.57, 6.594], [6.225, 7.62, 12.22], [5.41, 5.811, 7.985], [2.508, 6.942, 7.011], [3.792, 7.168, 10.757], [6.657, 1.27, 11.032], [7.716, 8.929, 9.659], [2.224, 7.022, 8.604], [3.272, 8.268, 6.519], [9.987, 6.098, 8.249], [8.67, 9.215, 6.81], [1.891, 0.118, 5.978], [8.716, 8.225, 10.752], [4.352, 3.371, 7.855], [6.341, 3.652, 17.216], [10.084, 5.055, 5.847], [0.534, 0.724, 6.681], [9.76, 4.538, 10.376], [1.067, 7.062, 6.3], [0.119, 0.528, 12.158], [4.847, 4.979, 12.742], [8.748, 9.251, 8.431], [8.274, 3.358, 5.438], [9.363, 3.619, 7.877], [5.638, 2.512, 8.444], [1.26, 7.549, 16.45], [7.029, 3.109, 15.811], [5.586, 1.112, 12.177], [0.291, 5.293, 11.51], [4.597, 10.316, 5.879], [0.81, 0.624, 8.311], [6.348, 6.304, 9.185], [1.744, 9.108, 16.159], [4.579, 4.153, 14.207], [2.168, 0.381, 9.201], [7.698, 5.417, 9.18], [8.505, 8.463, 13.331], [3.024, 4.774, 9.917], [7.146, 8.386, 18.428], [11.045, 8.982, 19.222], [7.706, 8.014, 22.527], [2.935, 0.518, 25.807], [6.33, 9.402, 21.833], [9.723, 1.835, 20.327], [4.684, 6.917, 26.238], [4.684, 9.724, 26.179], [8.183, 9.726, 26.187], [8.186, 1.667, 26.237], [4.684, 4.474, 26.184], [8.324, 2.888, 22.656], [6.883, 1.54, 15.499], [2.738, 3.062, 20.266], [9.924, 4.521, 24.231], [10.921, 6.173, 19.216], [9.933, 7.242, 24.423], [9.934, 0.52, 25.809], [6.433, 9.769, 24.226], [8.49, 3.73, 15.595], [2.677, 10.57, 12.605], [6.893, 4.259, 19.127], [1.368, 8.062, 22.623], [2.935, 5.769, 25.811], [7.877, 0.495, 21.771], [4.622, 8.519, 22.656], [9.923, 9.77, 24.225], [0.941, 2.566, 22.564], [8.182, 4.476, 26.192], [6.433, 4.52, 24.23], [6.436, 0.519, 25.811], [3.352, 0.485, 19.573], [6.562, 2.238, 21.901], [2.375, 5.425, 21.65], [4.684, 1.665, 26.237], [1.185, 3.105, 24.711], [1.667, 7.529, 18.532], [3.066, 7.25, 22.109], [2.932, 4.516, 24.229], [9.13, 0.857, 17.809], [4.686, 8.354, 24.708], [2.935, 1.99, 24.42], [6.434, 7.242, 24.426], [2.932, 9.765, 24.224], [4.45, -0.231, 18.189], [9.845, 1.253, 22.298], [1.182, 9.724, 26.177], [1.185, 6.917, 26.237], [4.749, 4.695, 19.375], [3.008, 7.733, 20.152], [1.185, 8.354, 24.707], [5.657, 8.567, 20.172], [8.184, 3.11, 24.714], [6.954, 5.882, 22.382], [8.186, 6.918, 26.24], [4.685, 3.106, 24.711], [8.706, 5.778, 21.623], [8.076, 0.777, 19.424], [1.186, 1.665, 26.236], [9.933, 5.771, 25.814], [6.437, 1.992, 24.425], [8.805, 4.257, 18.898], [4.727, 6.836, 19.337], [6.435, 5.77, 25.815], [9.934, 1.994, 24.423], [1.183, 4.475, 26.182], [4.951, 6.223, 21.549], [3.937, 4.263, 21.219], [4.656, 2.971, 22.592], [2.934, 7.239, 24.422], [6.545, -0.088, 18.239], [8.184, 8.359, 24.711], [9.936, 8.104, 21.196], [0.956, 0.815, 18.553], [3.333, 6.305, 17.925], [2.885, 0.846, 21.949], [3.869, 4.838, 15.444], [2.639, 9.319, 17.565], [6.477, 4.274, 21.256], [6.147, 3.804, 14.538], [3.526, 3.032, 11.425], [11.082, -0.064, 21.646], [3.796, 2.819, 13.83], [10.606, 4.254, 20.816], [7.94, 2.202, 11.352], [3.472, 3.477, 17.642], [0.883, 3.952, 12.119], [2.873, 9.158, 15.037], [8.297, 8.286, 16.911], [7.452, 4.843, 12.591], [5.332, 0.614, 21.796], [8.618, -0.216, 15.69], [6.768, 6.37, 18.975], [4.314, 7.231, 15.651], [10.221, 2.022, 10.575], [8.214, 9.28, 19.899], [4.437, 0.468, 14.31], [10.041, 4.986, 17.037], [6.761, 2.261, 19.851], [5.174, 8.23, 17.752], [7.056, 6.454, 14.305], [11.084, -0.3, 16.131]]}, "run_times": ["melt and quench of 2 cells with the learned potential PET-MAD, 64 runs (174 atoms): 2,699 to 5,147 s each on 4 vCPUs (AMD EPYC, Intel Xeon).", "r²SCAN relaxation, 128 runs (174 atoms): 419 to 4,135 s each on 16 vCPUs (AMD EPYC, Intel Xeon).", "a step, with no result as it stopped with an error, 8 runs: 7 to 9 s each on 16 vCPUs (AMD EPYC, Intel Xeon)."]}